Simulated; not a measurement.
{"formula": "BiVO4", "space_group": "I4_1/amd", "property": "infrared spectrum", "method": {"name": "r²SCAN, from the harmonic vibrations at Γ and the Born charges", "program": "dft", "known_error": "In our tests of r²SCAN on 200 measured infrared and Raman lines of 41 crystals, half of the frequencies were within 1.6% and nine in ten within 7%, soft ones worst, but no intensity was compared with a measurement."}, "notes": ["By symmetry, the optical modes are 2A1g + 4B1g + B2g + 5Eg, seen in Raman spectra alone; 3A2u + 4Eu, seen in infrared spectra alone; and A1u + A2g + B1u + 2B2u, seen in neither.", "The lines are at their harmonic, transverse frequencies. Stability away from Γ wasn't calculated. Only some are described one by one, mostly the strongest. Intensities are areas, averaged over directions and for a mole of the formula as it's written. A relative one has the largest as 100, and is null where symmetry forbids the line. Brackets give the direction of the field that is absorbed. Only the main shares of the kinetic energy are given. A line with no motion named may still stretch bonds.", "The values leave out spin–orbit coupling.", "The remaining notes are on the crystal's structure and ground state.", "With spin–orbit coupling a gap in r²SCAN is usually too narrow, so it needn't be nearer the real one than the gap without."], "structure": {"origin_choice": 2, "cell": {"a": 7.303, "c": 6.441}, "sites": [["Bi", "4a", 0, 0.75, 0.125], ["V", "4b", 0, 0.25, 0.375], ["O", "16h", 0, 0.069, 0.2059]], "relaxed_in": "r²SCAN", "starting_structure": "a measured one from the Crystallography Open Database"}, "values": {"infrared_active_lines": 7, "strongest_line_cm-1": 744, "its_intensity_km_per_mol": 3710, "total_intensity_km_per_mol": 8373, "highest_polar_longitudinal_frequency_cm-1": 928, "lines": [{"frequency_cm-1": 65, "symmetry": "B1g", "relative_intensity": null, "raman_active": true, "kinetic_energy": "Bi 99%"}, {"frequency_cm-1": 81, "symmetry": "Eu (⊥ c)", "relative_intensity": 27, "raman_active": false, "kinetic_energy": "O 41%, Bi 32%, V 27%", "motion": "shifts VO₄ groups"}, {"frequency_cm-1": 121, "symmetry": "A2u (∥ c)", "relative_intensity": 27, "raman_active": false, "kinetic_energy": "O 55%, Bi 33%", "motion": "shifts VO₄ groups"}, {"frequency_cm-1": 744, "symmetry": "Eu (⊥ c)", "relative_intensity": 100, "raman_active": false, "kinetic_energy": "O 63%, V 37%", "motion": "stretches V–O antisymmetrically"}, {"frequency_cm-1": 767, "symmetry": "A2u (∥ c)", "relative_intensity": 71, "raman_active": false, "kinetic_energy": "O 59%, V 41%", "motion": "stretches V–O antisymmetrically"}, {"frequency_cm-1": 877, "symmetry": "A1g", "relative_intensity": null, "raman_active": true, "kinetic_energy": "O 100%", "motion": "stretches V–O symmetrically"}], "all_absorbing_lines_cm-1": [81, 121, 190, 284, 409, 744, 767], "their_relative_intensities": [27, 27, 0, 0, 0, 100, 71]}, "measured": ["The measured highest Raman-active phonon that isn't an LO mode is 857 cm⁻¹, at room temperature, by Raman scattering, on a nanopowder (Pellicer-Porres et al., Physical Review B, 2018).", "A measured frequency includes anharmonicity, which a harmonic one leaves out, and a mode that the measurement doesn't see can lie higher."], "ground_state": {"method": "r²SCAN", "program": "dft", "energy_above_hull_meV_per_atom": 0, "magnetic_order": "none"}, "notes_on_the_results": {"notes": ["The Born charges, as means over directions and each element's atoms, are 5.74 for Bi, 4.14 for V and −2.47 for O.", "The remaining notes are on the crystal's structure and ground state.", "Without spin–orbit coupling, a wide gap in r²SCAN of an oxide of Bi is typically within about 10% of the measured edge of absorption."]}, "run_times": {"this_property": ["r²SCAN DFPT Γ-point phonons, permittivity and Born charges with their ground state (12 atoms, 5×5×5 k-mesh, 6×6×6 k-mesh for the field's response in a reduced basis): 8.4 min on 16 vCPUs (Intel Xeon)."]}}